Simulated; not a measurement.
{"formula": "CdGa4Sb4Se", "space_group": "R3m", "property": "Raman spectrum", "method": {"name": "harmonic modes at Γ, from force constants by displacements in r²SCAN+rVV10, and Born charges and Raman tensors by perturbation theory in r²SCAN, with Placzek's formula for a powder's areas at 532 nm and 300 K, off resonance", "program": "The DFT code, with our own scripts for the modes, their symmetries and their areas", "known_error": "In our tests on 40 insulators, half of 110 measured Raman lines were met within 1.4%, and nine in ten within 7%."}, "notes": ["Strongest means of largest area. Widths aren't calculated, and a narrow line may stand taller.", "Only a few kinds of bond are examined in naming a mode's motion, so it may also stretch others.", "The values leave out spin–orbit coupling.", "The remaining notes are on the crystal's structure and ground state.", "The ground state's two gaps alone don't show whether spin–orbit coupling has inverted the bands.", "With spin–orbit coupling a gap in r²SCAN+rVV10 is usually too narrow, unless the bands are inverted, so it needn't be nearer the real one than the gap without."], "caution": "Some of these results are doubtful; see the notes after them.", "structure": {"cell": {"a": 4.312, "c": 53.007}, "sites": [["Cd", "3a", 0, 0, 0], ["Ga", "3a", 0, 0, 0.1981], ["Ga", "3a", 0, 0, 0.3986], ["Ga", "3a", 0, 0, 0.5979], ["Ga", "3a", 0, 0, 0.7982], ["Sb", "3a", 0, 0, 0.1481], ["Sb", "3a", 0, 0, 0.5479], ["Sb", "3a", 0, 0, 0.7481], ["Sb", "3a", 0, 0, 0.9478], ["Se", "3a", 0, 0, 0.3526]], "relaxed_in": "r²SCAN+rVV10", "starting_structure": "a calculated one, made by putting other elements into a structure from the Materials Project or the Crystallography Open Database and relaxing it with the learned potential PET-OMat"}, "values": {"lines_allowed_by_symmetry": 18, "strongest_line_cm-1": null, "strongest_line_percent_of_area": null, "strongest_line_efficiency_1e-9_per_cm_per_sr": null, "total_efficiency_1e-9_per_cm_per_sr": null, "lines": [{"frequency_cm-1": 30, "symmetry": "E", "area_percent_of_strongest": null, "kinetic_energy_and_motion": "Sb 41%, Ga 25%, Cd 21%"}, {"frequency_cm-1": 34, "symmetry": "E", "area_percent_of_strongest": null, "kinetic_energy_and_motion": "Sb 45%, Ga 25%, Cd 20%"}, {"frequency_cm-1": 41, "symmetry": "E", "area_percent_of_strongest": null, "kinetic_energy_and_motion": "Sb 52%, Ga 31%"}, {"frequency_cm-1": 44, "symmetry": "E", "area_percent_of_strongest": null, "kinetic_energy_and_motion": "Sb 61%, Ga 38%"}, {"frequency_cm-1": 78, "symmetry": "A1", "area_percent_of_strongest": null, "kinetic_energy_and_motion": "Sb 60%, Ga 25%"}, {"frequency_cm-1": 83, "symmetry": "A1", "area_percent_of_strongest": null, "kinetic_energy_and_motion": "Sb 41%, Ga 28%, Se 16%"}, {"frequency_cm-1": 136, "symmetry": "A1", "area_percent_of_strongest": null, "kinetic_energy_and_motion": "Sb 51%, Cd 20%, Ga 20%"}, {"frequency_cm-1": 150, "symmetry": "A1", "area_percent_of_strongest": null, "kinetic_energy_and_motion": "Sb 49%, Ga 28%, Se 21%"}, {"frequency_cm-1": 155, "symmetry": "E", "area_percent_of_strongest": null, "kinetic_energy_and_motion": "Se 65%, Cd 34%"}, {"frequency_cm-1": 175, "symmetry": "A1", "area_percent_of_strongest": null, "kinetic_energy_and_motion": "Sb 55%, Cd 36%"}, {"frequency_cm-1": 208, "symmetry": "A1", "area_percent_of_strongest": null, "kinetic_energy_and_motion": "Ga 76%, Sb 23%"}, {"frequency_cm-1": 220, "symmetry": "E", "area_percent_of_strongest": null, "kinetic_energy_and_motion": "Ga 63%, Sb 37%"}, {"frequency_cm-1": 221, "symmetry": "A1", "area_percent_of_strongest": null, "kinetic_energy_and_motion": "Ga 66%, Sb 30%"}, {"frequency_cm-1": 222, "symmetry": "E", "area_percent_of_strongest": null, "kinetic_energy_and_motion": "Ga 62%, Sb 38%"}, {"frequency_cm-1": 224, "symmetry": "E", "area_percent_of_strongest": null, "kinetic_energy_and_motion": "Ga 63%, Sb 37%"}, {"frequency_cm-1": 225, "symmetry": "A1", "area_percent_of_strongest": null, "kinetic_energy_and_motion": "Ga 64%, Sb 35%"}, {"frequency_cm-1": 228, "symmetry": "E", "area_percent_of_strongest": null, "kinetic_energy_and_motion": "Ga 63%, Sb 37%"}, {"frequency_cm-1": 246, "symmetry": "A1", "area_percent_of_strongest": null, "kinetic_energy_and_motion": "Ga 59%, Se 36%; stretches Ga–Se"}], "optical_modes_by_where_symmetry_allows_them": {"Raman and infrared": "9A1 + 9E"}, "mean_electronic_permittivity": 13.18}, "ground_state": {"method": "r²SCAN+rVV10", "program": "dft", "energy_above_hull_meV_per_atom": 7, "magnetic_order": "none"}, "notes_on_the_results": {"notes": ["In r²SCAN+rVV10 the least direct gap is only 0.46 eV, under our limit of 0.7 eV, below which a response of third order depends strongly on the gap, and may not be converged. So the lines' areas are unsettled, and nothing that rests on them counts as a value.", "Its lines under 50 cm⁻¹ aren't counted among the strongest, in the shares or in the efficiencies. They lie close to the laser's own line, and their areas go nearly as the inverse square of an unsure frequency. As calculated, and in percent of the strongest line above 50 cm⁻¹, those areas are under 1 at 30, 3 at 34, 3 at 41 and under 1 at 44 cm⁻¹.", "By the unsettled areas, the line of largest area above 50 cm⁻¹, at 228 cm⁻¹ and of symmetry E, has an efficiency of 16802 × 10⁻⁹ per cm and steradian, and 36% of the area of all the transverse lines above 50 cm⁻¹. Together, they have 47143 × 10⁻⁹ per cm and steradian.", "For the three strongest lines above 50 cm⁻¹ by the unsettled areas, the sites with at least 15% of the kinetic energy are: Ga2 (40%) and Sb3 (24%) in the E line at 228 cm⁻¹; Ga1 (35%), Sb2 (21%) and Ga2 (18%) in the E line at 224 cm⁻¹; Ga4 (31%), Ga1 (28%) and Sb1 (20%) in the A1 line at 225 cm⁻¹. An element's sites are numbered in the structure's order.", "With a least direct gap of only 0.46 eV in r²SCAN+rVV10, the Raman strengths are rough, and in our test a gap of 1.2 eV gave ZnO the wrong strongest line. They grow fast as a gap narrows, so any error in the gap shows in them, and a laser of 2.33 eV that is near the real gap, or above it, gives other strengths, by resonance.", "Polar modes are given at their transverse frequencies, with only the Raman area that is scattered within about 15 cm⁻¹ of those. Their longitudinal and oblique waves scatter at other frequencies, up to 254 cm⁻¹, and are left out of the lines, the total and the shares.", "A separate calculation of its harmonic spectrum, by frozen waves, found no imaginary mode at its own wavevectors.", "The remaining notes are on the crystal's structure and ground state.", "In r²SCAN+rVV10, a gap as narrow as this crystal's is often half the real one, or less."]}, "run_times": {"this_property": ["r²SCAN+rVV10 finite-difference Γ-point phonons with their ground state (10 atoms, 169 k-points): 7.6 min on 4 vCPUs (Intel Xeon 6975P-C).", "r²SCAN DFPT permittivity and Born charges with their ground state (10 atoms, 169 k-points, 1,352-point k-mesh for the density and further k-points of its own for the field's response): 5.6 min on 16 vCPUs (AMD EPYC).", "r²SCAN DFPT Raman tensors and χ⁽²⁾ with their ground state (10 atoms, 49 k-points, 784-point k-mesh for the density and further k-points of its own for the field's response): 45 min on 16 vCPUs (AMD EPYC).", "Together these used 14 vCPU-hours."]}}